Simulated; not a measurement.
{"formula": "CuAsO4", "space_group": "C2/m", "property": "relaxed structure and formation energy", "method": {"name": "r²SCAN+rVV10", "program": "dft", "known_error": "On layered crystals in our tests, it missed measured formation enthalpies by 0.08 eV per atom and volumes by 1.9% on average. Its competing phases and elements may have used any of our builds. Put on one zero, their energies agreed within 0.13 meV per atom in nine of ten, but about one magnetic run in fifty ended in another state."}, "notes": ["The hull is built from a list of measured and predicted phases of these elements, in the same method. Most of those were relaxed by a learned potential and then loosely by DFT, which in a few left the potential's cell as it was.", "In our tests the cohesive energies of 22 transition metals missed by 0.4 eV per atom on average, and a compound carries its elements' errors in proportion.", "A label such as O1 counts that element's sites, in the structure's order.", "The formation energy is relative to fcc Cu, grey As and O₂ molecules.", "In our tests on oxides and fluorides of Cu or Ag that is beyond divalent, the gap in r²SCAN+rVV10 was typically 45 to 65% narrower than HSE06's, which may itself be too wide."], "structure": {"cell": {"a": 9.242, "b": 2.711, "c": 5.917, "beta": 122.2}, "sites": [["Cu", "2a", 0, 0, 0], ["As", "2d", 0, 0.5, 0.5], ["O", "4i", 0.1514, 0, 0.586], ["O", "4i", 0.4394, 0, 0.1384]], "relaxed_in": "r²SCAN+rVV10", "before_relaxation": {"source": "a calculated one from the Alexandria database", "space_group": "C2/m", "cell": {"a": 10.369, "b": 2.76, "c": 5.89, "beta": 120}, "sites": [["Cu", "2a", 0, 0, 0], ["As", "2d", 0, 0.5, 0.5], ["O", "4i", 0.1333, 0, 0.5647], ["O", "4i", 0.4357, 0, 0.1286]]}}, "values": {"formation_energy_eV_per_atom": -0.977, "energy_above_hull_meV_per_atom": 95, "cohesive_energy_eV_per_atom": 4.08, "band_gap_eV": 0.77, "gap_is_direct": false, "least_direct_gap_eV": 1.24, "density_g_per_cm3": 5.36, "volume_Å3_per_atom": 10.45, "magnetic_order": "none", "dimensions_of_bonding": 2, "is_polar": false, "nearest_neighbours_Å": {"As–O": 1.82, "Cu–O": 1.82}, "neighbours": {"Cu": "4 O at 1.82 Å [CuO₄ square, angles 84 to 96°]", "As": "6 O (4 at 1.82 and 2 at 1.90 Å) [AsO₆ octahedron, angles 83 to 97°]", "O1": "2 As at 1.82 Å (97° apart)", "O2": "2 Cu at 1.82 Å and 1 As at 1.90 Å"}, "shortest_distances_of_other_pairs_Å": {"Cu–Cu": 2.71}, "lowest_mixture_of_other_formulas": [{"formula": "Cu3(AsO4)2", "space_group": "P2_1/c", "share_of_atoms": 0.542, "formation_energy_eV_per_atom": -1.12, "structure_is_from": "the Materials Project"}, {"formula": "CuAs2O6", "space_group": "C2/m", "share_of_atoms": 0.375, "formation_energy_eV_per_atom": -1.227, "structure_is_from": "Alexandria"}, {"formula": "O2", "space_group": "C2/m", "share_of_atoms": 0.083, "formation_energy_eV_per_atom": -0.068, "structure_is_from": "the Materials Project"}], "energy_above_that_mixture_meV_per_atom": 95}, "notes_on_the_results": {"notes": ["DFT reaches this structure both by itself and after a learned potential has taken the relaxation's first steps. No distortion of lower symmetry was looked for, except any that an order of spins or orbitals brings, so the crystal may be unstable against one.", "Through its 4 O, Cu shares edges with 2 Cu, and corners with 4 As. Through its 6 O, As shares edges with 2 As, and corners with 4 Cu.", "The strongest bonds, judged by their lengths, form layers, and the shortest contact between those is O–O at 2.86 Å.", "Another structure of this formula, one built by analogy with a form of AuAsO₄, in space group C2/c, lies 16 meV per atom below the crystal. That structure has a formation energy of −0.994 eV per atom and 13.0 Å³ per atom, and is listed with 12 atoms in its primitive cell. On its own mesh of k-points, that structure's gap is 1.3 eV in r²SCAN+rVV10.", "No lower state came from starting with parallel or opposed spins.", "The band gap is indirect, from the zone-boundary point k = (1, 0, 0) to a point near k = (0, 0.52, 0). The least direct gap lies at a point near k = (1, 0.32, −0.5). Here k is in the reciprocal axes of the conventional cell."]}, "run_times": {"relaxation_and_ground_state": ["The learned potential PET-MAD, first guess at the structure, which DFT may not use (6 atoms): 16 s on 4 vCPUs (AMD EPYC).", "r²SCAN+rVV10 single point, 6 runs (6 atoms): from 6 s (240 k-points, light settings) to 12 s (768 k-points) on 4 vCPUs (AMD EPYC), summing to 51 s.", "r²SCAN+rVV10 single point (12 atoms, 120 k-points, spin-polarised, light settings): 5 s on 16 vCPUs (AMD EPYC).", "r²SCAN+rVV10 relaxation, 2 runs (6 atoms): 6 s (675 k-points, 2 steps) and 9 s (288 k-points, 9 steps) on 16 vCPUs (AMD EPYC).", "r²SCAN+rVV10 relaxation, 2 runs (6 atoms): 8 s (144 k-points, 2 steps) and 14 s (120 k-points, 10 steps) on 4 vCPUs (AMD EPYC).", "r²SCAN+rVV10 single point with band energies (6 atoms, 400 k-points, bands at 498 k-points): 9 s on 16 vCPUs (AMD EPYC).", "r²SCAN+rVV10 single point with band energies, 2 runs (6 atoms, 400 k-points): 8 s (bands at 33 k-points) and 8 s (bands at 10 k-points) on 4 vCPUs (AMD EPYC).", "Together these used 15 vCPU-minutes."]}}